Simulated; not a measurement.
{"formula": "KCeAuSe3", "space_group": "Cmcm", "property": "orbital make-up of the electronic states", "method": {"name": "r²SCAN+rVV10, with Löwdin's projections of the states", "program": "our DFT code", "known_error": "In our tests on 61 crystals, our DFT code and VASP agreed within 0.05 eV on a centre and 1 point on a share nine times in ten, but another choice of orbitals often changes a share by 10 to 60% of itself, and typically moves a centre by 0.1 eV, or by 0.3 for an early metal's d and 0.7 for a metal's p."}, "notes": ["Our DFT code projects the states on free atoms' orbitals, made orthogonal by Löwdin's method, and our own script averages over energy, so counts and shares are approximate.", "A shell's centre is the mean energy of the middle 80% of its filled states, over all its element's atoms, and its marks are the means around their 10% and 90% points. Its count includes its share of the bonds, so a formally empty shell has one too.", "Energies are from the valence-band top, and states are counted down to −12 eV, or −17 for K 3p, Ce 5d and Se 4p. A shell may have gaps between its marks, so its centre is a mean and needn't be a level. Weight in a distant band can pull a mark far out, and the centre too.", "The shares of the highest filled and the lowest empty state are means over any states that are degenerate with them. Those within 0.3 eV can differ, since a flatter band nearby can outweigh that state.", "The rest of the states lies in shells that aren't named, such as most elements' outer s, or in no orbital, as between the atoms. Most metals' empty p shells aren't projected on, so their neighbours' counts and shares take in part of that weight.", "The d shell of Ce is wide enough to take in part of the neighbours' states, so its weight in the filled states can be too high.", "These states are calculated without spin–orbit coupling, which would split Au 5d, Ce 4f and Se 4p.", "The remaining notes are on the crystal's structure and ground state.", "r²SCAN leaves the 4f electron of trivalent Ce at the Fermi level, which can make an insulator a metal. A partly filled 4f shell has several states in r²SCAN, and a calculation can end in one that is up to 0.1 eV per atom above the lowest.", "With spin–orbit coupling a gap in r²SCAN+rVV10 is usually too narrow, so it needn't be nearer the real one than the gap without."], "caution": "The crystal's structure or ground state is in some doubt; see the notes after the results.", "structure": {"cell": {"a": 4.197, "b": 14.328, "c": 10.762}, "sites": [["K", "4c", 0, 0.2495, 0.25], ["Ce", "4a", 0, 0, 0], ["Au", "4c", 0, 0.5417, 0.25], ["Se", "4c", 0, 0.9271, 0.25], ["Se", "8f", 0, 0.3661, 0.5468]], "relaxed_in": "r²SCAN+rVV10", "starting_structure": "a calculated one from the Alexandria database"}, "values": {"filled_shells": {"K 3p": {"electrons_per_atom": 6.0, "centre_eV": -13.56, "lower_mark_eV": -13.7, "upper_mark_eV": -13.3}, "Ce 5d": {"electrons_per_atom": 2.2, "centre_eV": null, "lower_mark_eV": null, "upper_mark_eV": -1.0}, "Ce 4f": {"electrons_per_atom": 1.1, "centre_eV": -0.78, "lower_mark_eV": -2.0, "upper_mark_eV": -0.3}, "Au 5d": {"electrons_per_atom": 9.6, "centre_eV": -3.7, "lower_mark_eV": -4.6, "upper_mark_eV": -1.1}, "Se 4p": {"electrons_per_atom": 4.6, "centre_eV": -2.18, "lower_mark_eV": -4.5, "upper_mark_eV": -0.5}}, "shares_within_0.3_eV_of_the_valence_band_top_percent": {"Se 4p": 53, "Ce 4f": 22, "Au 5d": 20, "Ce 5d": 3, "the rest": 2}, "shares_within_0.3_eV_of_the_conduction_band_bottom_percent": {"Ce 4f": 96, "Se 4p": 2, "Ce 5d": 1, "the rest": 1}, "shares_of_the_highest_filled_state_percent": {"Se 4p": 46, "Ce 4f": 35, "Au 5d": 18, "the rest": 1}, "shares_of_the_lowest_empty_state_percent": {"Ce 4f": 98, "the rest": 1}}, "ground_state": {"method": "r²SCAN+rVV10", "program": "our DFT code", "energy_above_hull_meV_per_atom": 3, "magnetic_order": "none"}, "notes_on_the_results": {"notes": ["Part of Ce 5d lies far down, among the s bands, which pull its lower mark down to −11.1 eV, and can pull its centre too, which comes out at −3.28 eV, so neither is given as a value.", "The highest energy at which K 3p holds most of the states is −13.43 eV, and the next band begins 0.30 eV above that.", "The remaining notes are on the crystal's structure and ground state.", "At its size, the gap in r²SCAN+rVV10 is typically 20 to 40% too narrow, by our tests, and can be under half the real one.", "Its Ce comes out tetravalent, with no moment, which is doubtful in a compound without N, O, F or Cl: in our tests Ce was trivalent in all 30 such compounds that had a gap and a measured structure, though most of their formulas ask for that. So the real crystal, if it exists, may have moments on Ce, and then a narrower gap or none, whatever the method's usual error."]}, "run_times": {"this_property": ["Our DFT code, r²SCAN+rVV10 single point with density of states (12 atoms, 147 k-points, 1,176-point k-mesh for the density of states): 55 s on 16 vCPUs (Intel Xeon)."]}}